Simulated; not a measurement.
{"formula": "CsRb(N3)2", "space_group": "I422", "property": "electric field gradients and quadrupole couplings", "method": {"name": "r²SCAN", "program": "dft", "known_error": "In our tests on 74 crystals, 83 quadrupole couplings of various elements lay typically 10% from the measured ones, and within 25% four times in five, though small ones can be far off."}, "notes": ["The gradients are for atoms at rest. Vzz is the tensor's principal value of largest size. A coupling is the size of eQVzz/h, for the isotope's tabulated quadrupole moment Q (Stone, IAEA, INDC(NDS)-0833, 2021). A site's number counts its element's sites in the structure's order.", "The remaining notes are on the crystal's structure and ground state.", "r²SCAN makes azides too stable beside N₂. So an azide can seem stable though the real one would release energy by giving off N₂.", "The gap in r²SCAN is typically 20 to 30% too narrow, by our tests."], "structure": {"cell": {"a": 6.459, "c": 7.816}, "sites": [["Cs", "2a", 0, 0, 0], ["Rb", "2b", 0, 0, 0.5], ["N", "4d", 0, 0.5, 0.25], ["N", "8j", 0.3711, 0.8711, 0.25]], "relaxed_in": "r²SCAN", "starting_structure": "a calculated one from the Open Quantum Materials Database"}, "values": {"sites": {"Cs": {"Vzz_1e21_V_per_m2": -0.76, "asymmetry": 0.0, "isotope": "133Cs", "quadrupole_coupling_size_MHz": 0.063, "highest_NQR_line_MHz": 0.014}, "Rb": {"Vzz_1e21_V_per_m2": -0.169, "asymmetry": 0.0, "isotope": "87Rb", "quadrupole_coupling_size_MHz": 0.547, "highest_NQR_line_MHz": 0.273}, "N1": {"Vzz_1e21_V_per_m2": -1.43, "asymmetry": 0.16, "Vzz_axis": "at right angles to c (towards a neighbouring N)", "isotope": "14N", "quadrupole_coupling_size_MHz": 0.705, "highest_NQR_line_MHz": 0.556}, "N2": {"Vzz_1e21_V_per_m2": 4.21, "asymmetry": 0.05, "Vzz_axis": "at right angles to c (towards a neighbouring N)", "isotope": "14N", "quadrupole_coupling_size_MHz": 2.08, "highest_NQR_line_MHz": 1.58}}}, "ground_state": {"method": "r²SCAN", "program": "dft", "energy_above_hull_meV_per_atom": 7, "magnetic_order": "none"}, "notes_on_the_results": {"notes": ["By Löwdin's projections, N1's p orbital along the axis of Vzz holds 1.12 electrons, and the two across it 1.21 each on average; N2's p orbital along the axis of Vzz holds 1.18 electrons, and the two across it 1.34 each on average. These counts move charge from anions to cations, so they compare only between sites with like neighbours, and to about 0.03 electron. In our tests an imbalance of under 0.2 electron followed the gradient poorly."]}, "run_times": {"this_property": ["r²SCAN single point with electric field gradients (8 atoms, 6×6×6 k-mesh): 4 s on 4 vCPUs (AMD EPYC).", "r²SCAN single point (8 atoms, 6×6×6 k-mesh): 26 s on 4 vCPUs (Intel Xeon).", "Together these used 2.0 vCPU-minutes."]}}